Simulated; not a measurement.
{"formula": "Sn3N4", "space_group": "Fd-3m", "property": "the band gap in the modified Becke–Johnson potential, a semilocal stand-in for a hybrid", "method": {"name": "the mBJ potential, starting from the crystal as relaxed in r²SCAN", "program": "VASP 6.6.1", "run_in": "mBJ", "in_general": "Tran and Blaha's potential (2009) is made for gaps. It is self-consistent on the ground state's structure and magnetic order, without spin–orbit coupling. In our tests against measured gaps, it erred by 0.2 eV without bias for 29 common s–p semiconductors, where r²SCAN was 0.55 too low. mBJ averaged 0.7 too low for wide-gap insulators, 0.4 for empty d shells and 1.3 for copper(I). Open d shells can be far off. VASP gives the potential and its levels, and our own scripts find the band edges.", "caveats": ["The authors of mBJ fitted its two parameters to the measured band gaps of 23 solids, and this crystal may have been among them."]}, "values": {"band_gap_in_mBJ_in_eV": 1.53, "excess_of_the_least_direct_gap_over_the_band_gap_in_mBJ_in_eV": 0}, "structure": {"origin_choice": 2, "cell": {"a": 9.037}, "sites": [["Sn", "8a", 0.125, 0.125, 0.125], ["Sn", "16d", 0.5, 0.5, 0.5], ["N", "32e", 0.259, 0.259, 0.259]], "relaxed_in": "r²SCAN", "starting_structure": "a calculated one from the Materials Project"}, "notes_on_the_results": {"notes": ["Band gap in mBJ, by VASP, on the structure that r²SCAN gave: 1.53 eV, direct, at Γ.", "The potential's strength c, which follows from the cell's mean of |∇ρ|/ρ, is 1.32. Becke and Johnson's own potential has c = 1.", "Band gap in r²SCAN itself, by our DFT code in the ground state: 0.92 eV, direct, at Γ."]}, "run_times": {"this_calculation": ["VASP, mBJ ground state and band-edge search (14 atoms, 5×5×5 k-mesh): 2.2 min on 16 vCPUs (AMD EPYC)."]}}